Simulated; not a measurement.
{"formula": "MnPdAs2", "space_group": "Pmn2_1", "property": "magnetocrystalline anisotropy and orbital moments", "method": {"name": "r²SCAN with spin–orbit coupling, in the projected form, by second variation, summed by tetrahedra, without the spins' canting", "program": "dft", "known_error": "On 20 ferromagnetic metals in our tests, given their measured structures and orders, it had the measured easy direction for 16 and the anisotropy constant within a factor of two for 10, but another order can reverse its sign. r²SCAN has no unique form for spins that can tilt. On 60 random magnets with small cells, in the DFT code but with smearing, older PAW data and coarser k-meshes, the spin–orbit part in its multicollinear form, which we trust less, differed from the projected form's by a median of 21%, and had the other sign for 6."}, "notes": ["These values belong to the calculated collinear order, which may well not be the real one, and another order would have others.", "The anisotropy field is 2K/M, the magnetic hardness is √(K/μ₀M²), and the bound on the energy product is for a coercivity as large as that field.", "The anisotropy is for 0 K, and includes the dipolar energy. We haven't tested the orbital moments against measurements.", "An element's sites are numbered as they come in the structure.", "The remaining notes are on the crystal's structure and ground state.", "r²SCAN can give a metal moments that are too large, or that the real one lacks, and can choose the wrong order."], "values": {"anisotropy_constant_MJ_per_m3": 0.098, "anisotropy_energy_meV_per_magnetic_atom": 0.042, "easy_axis": "a", "hard_axis": "b", "direction_is_clear_of_the_k_point_error": true, "anisotropy_field_T": 0.41, "magnetic_hardness_parameter": 0.59, "bound_on_the_energy_product_kJ_per_m3": 71, "spin_magnetisation_T": 0.6, "orbital_moments_μB": {"spins along a": {"Mn": 0.011, "As1": 0.003, "As2": 0.002}, "spins along c": {"Mn": 0.013, "As1": 0.003, "As2": 0.002}}}, "structure": {"cell": {"a": 3.783, "b": 5.625, "c": 6.512}, "sites": [["Mn", "2a", 0, 0.2408, 0], ["Pd", "2a", 0, 0.7403, 0.048], ["As", "2a", 0, 0.0304, 0.3549], ["As", "2a", 0, 0.5241, 0.6931]], "relaxed_in": "r²SCAN", "starting_structure": "a calculated one from the Open Quantum Materials Database"}, "ground_state": {"method": "r²SCAN", "program": "dft", "energy_above_hull_meV_per_atom": 54, "magnetic_order": "ferromagnetic"}, "notes_on_the_results": {"notes": ["Spin–orbit coupling is added to the collinear state by second variation. In r²SCAN the spin moments within atomic spheres are Mn 3.68, As1 −0.13, As2 −0.10 μB.", "The easiest direction is a. Spins along c cost 0.042 meV per magnetic atom more, and along b, the hardest, 0.242. The barrier between the first two is K = 0.098 MJ/m³, to within about 0.048 from the k-points and how they are summed.", "In meV per magnetic atom, the energy along c less that along a is made of +0.0167 from spin–orbit coupling in second variation with smearing, +0.0079 from removing the smearing and +0.0176 from the dipolar fields between the atoms (without a sample's shape). Half the change in each element's spin–orbit energy is Mn +0.0002, Pd +0.0107, As +0.0041. That splits what two elements cause together equally between them, and would add up to the first part if second order were exact.", "Orbital moments are means over a site's atoms, projected on orthogonalised (Löwdin) atomic orbitals, in second variation, and positive where parallel to the atom's spin.", "The dipolar part is summed over the spin density of the run without spin–orbit coupling. It leaves out each atom's field on itself, taking an atom to be all the points that lie nearest to it. With touching spheres as the atoms, it would be +0.0183 meV per magnetic atom, in place of +0.0176.", "In its projected form, r²SCAN sees the spin density only along the direction that is being tested, so a tilt of the spins away from that direction has no exchange field. Symmetry lets the spins cant when they lie along some of these directions. The projected form leaves out the energy of that canting, which can exceed the whole anisotropy, and reverse its sign.", "The finest k-mesh has 9,450 points. The directions' energies are summed on it by tetrahedra, which have no smearing but converge more slowly with the k-mesh. The density, the spin and orbital moments and the elements' shares have a Gaussian smearing of 0.1 eV. The PAW data and the cutoff, of 528 eV, are the defaults of the DFT code."]}, "run_times": {"this_property": ["r²SCAN single point (8 atoms, 350 k-points, spin-polarised): 32 s on 4 vCPUs (Intel Xeon).", "NumPy and SciPy, dipolar sum over the spin density: 3 s on 4 vCPUs (Intel Xeon).", "r²SCAN single point with force-theorem magnetic anisotropy, continued from the converged state, 2 runs (8 atoms, 350 k-points, spin-polarised): 6.5 min (2,800-point k-mesh for the non-self-consistent bands) and 15 min (9,450-point k-mesh for the non-self-consistent bands) on 4 vCPUs (Intel Xeon).", "Together these used 89 vCPU-minutes."]}}